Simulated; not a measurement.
{"property": "binding energies and charge levels of a defect pair", "host": "crystalline InGaZnO₄, with Ga and Zn ordered in rows", "formula": "InGaZnO4", "space_group": "P2/m", "defect": "Ga on a site of Zn next to Li on a site of Zn", "symbol": "Ga_Zn–Li_Zn", "method": "The defects' values and the gaps are calculated by DFT, and not measured. The main ones are the hybrid HSE06's, with PBE0's and r²SCAN's beside them where those were obtained. The program is the DFT code, a plane-wave PAW code, at 420 eV, with one mean-value k-point in each supercell. In every functional the cell is held at r²SCAN's lattice, and the host's sites and the distances between them are r²SCAN's. At each charge r²SCAN relaxed many starts in the small cell (sites, bonds made or broken, spins and random moves), and the best of those in the main cell. HSE06 then relaxed the best few at the charges that might be stable, with further starts where a carrier might settle on one atom. PBE0, whose gap is wider, relaxed HSE06's lowest states again. Charged cells have Kumagai and Oba's correction (Phys. Rev. B 89, 195205), by our own code, with the static permittivity. Band edges are the perfect crystal's in the same functional, a hybrid's from a coarse mesh plus r²SCAN's change to a fine one, and they aren't shifted to the measured gap. As a check of the size, r²SCAN's lowest structures were relaxed again in the large cell. There is no spin–orbit coupling, dispersion term or vibrational energy. Each run's spin is collinear and fixed. Open shells with no net spin were tried only on dangling bonds in a covalent crystal, or where some moments had turned over by themselves. Holes on separate anions were mostly tried only with parallel spins, so their net spin is undecided.", "known_error": "Against 60 measured levels of pairs, most of them in Si and none a deep one in an oxide, this method's HSE06 missed by 0.09 eV on average and by at most 0.42, so close levels or spins may be in the wrong order, and 14 of the 60 came out metastable or at or beyond a band's edge. Against 18 measured binding energies HSE06 missed by 0.21 eV on average and by at most 0.74, nearly always binding too strongly. Other functionals' values weren't checked against measurements. Levels in wide-gap oxides and nitrides are probably less sure, since they move with the share of exact exchange. The large cell moved about 95% of r²SCAN's levels and bindings by 0.09 eV or less, though it tends to move a layered host's further. Searching 61 defects again, with three times the random moves, found a lower state in HSE06 for 5 of them, by 0.2 to 0.5 eV, and at 7 of 183 stable charges.", "definitions": "The two parts are nearest neighbours of their kinds of site, and an interstitial lies beside its partner or on an atom beside it. A binding energy is the separate parts' energy less the pair's, so it's positive where they attract. At a fixed charge the parts share it in the cheapest way that their counted states allow, which may leave a hole (h⁺) or an electron (e⁻) to the crystal. At a given Fermi level each has its own stable charge, and electrons come and go at that level. A neutral defect is the lowest of its neutral state and its charged ones with their carriers given to the crystal, at the band's edge or self-trapped. Each charge has the lowest sites, shape and spin that were found for it, so a level may join states on unlike sites. Levels are thermodynamic. Stable charges, structures and unlabelled values are HSE06's. A level at or just beyond an edge is of a localised state, and may lie inside the real gap, above all where HSE06's is too narrow. Another functional's values are for the same charges, from its own valence band, and may lie outside its own gap. They're left out where no such state was obtained in it, or its lowest isn't counted. A state isn't counted if a carrier has over 30% of its weight spread on the far half of the atoms, so shallow, hydrogen-like levels are missing, and such a donor or acceptor shows as charged across the gap. Nor is one in which the host breaks down at an extreme charge, by joining its anions with more holes than the parts bring or by further atoms leaving their sites, though most that have a milder charge's shape do count, as do most pairs with v_O at +2. Such states weren't searched in full. A state's energy is its cell's less the perfect cell's, with its electrons exchanged at the valence band's top and no reservoir for its atoms. Its nearest atoms are in Å from its middle. An atom's moment is the spin in its share of the cell, which can be a neighbour's dangling bond's. A small v is a vacancy.", "notes_with_values_in_HSE06_unless_they_name_another_method": [], "band_gap_eV": {"HSE06": 2.98, "PBE0": 3.68, "r2SCAN": 1.78}, "binding_energies": {"at_fixed_charge": [{"reaction": "Ga_Zn(+1) + Li_Zn(0) → Ga_Zn–Li_Zn(+1)", "binding_eV": {"HSE06": 0.09, "PBE0": 0.09}}, {"reaction": "Ga_Zn(+1) + Li_Zn(-1) → Ga_Zn–Li_Zn(0)", "binding_eV": {"HSE06": 0.45, "PBE0": 0.45, "r2SCAN": 0.45, "r2SCAN_in_the_large_cell": 0.46}}], "by_fermi_level_in_HSE06": [{"fermi_level": "the valence band's top", "reaction": "Ga_Zn(+1) + Li_Zn(+1) + e⁻ → Ga_Zn–Li_Zn(+1)", "binding_eV": {"HSE06": -0.1}}, {"fermi_level": "mid-gap", "reaction": "Ga_Zn(+1) + Li_Zn(-1) → Ga_Zn–Li_Zn(0)", "binding_eV": {"HSE06": 0.45}}, {"fermi_level": "the conduction band's bottom", "reaction": "Ga_Zn(+1) + Li_Zn(-1) → Ga_Zn–Li_Zn(0)", "binding_eV": {"HSE06": 0.45}}], "between_neutral_defects_in_HSE06": {"binding_eV": {"HSE06": 2.84}, "with_their_carriers_in_the_crystal": ["Ga_Zn(+1)"]}, "further_apart_in_r2SCAN": {"charge": 0, "about": "Some pairings beyond nearest neighbours, on the nearest pair's kinds of site, each relaxed once at its spin, with no search. A negative energy means that it's bound more strongly.", "pairings": [{"sites_apart_Å": 4.61, "energy_above_the_nearest_pair_eV": {"r2SCAN": 0.14}}, {"sites_apart_Å": 4.68, "energy_above_the_nearest_pair_eV": {"r2SCAN": 0.11}}]}}, "stable_charges_in_HSE06": [1, 0], "charge_transition_levels": [{"transition": "(+1/0)", "above_valence_band_eV": {"HSE06": 0.24, "PBE0": 0.62}, "below_conduction_band_in_HSE06_eV": 2.75}], "parts_alone": {"Ga_Zn": {"stable_charges_in_HSE06": [1], "charge_transition_levels": []}, "Li_Zn": {"stable_charges_in_HSE06": [1, 0, -1], "charge_transition_levels": [{"transition": "(+1/0)", "above_valence_band_eV": {"HSE06": 0.19, "PBE0": 0.57}, "below_conduction_band_in_HSE06_eV": 2.79}, {"transition": "(0/-1)", "above_valence_band_eV": {"HSE06": 0.6, "PBE0": 0.98, "r2SCAN": 0.1}, "below_conduction_band_in_HSE06_eV": 2.39}]}}, "states": [{"method": "HSE06", "charge": 2, "stable_for_fermi_levels_eV": null, "net_spin_μB": 2, "structure": "One Ga lies on a 5-fold site of Zn, with 5 O at 1.86 to 2.14 Å. One Li lies on a 5-fold site of Zn, with 5 O at 1.92 to 2.44 Å. Those two atoms are 3.21 Å apart. Its largest moments, in μB, are 0.84 on O and 0.73 on O.", "energy_eV": {"HSE06": 2647.809}, "of_which_Kumagai_Oba_correction_eV": 0.41}, {"method": "HSE06", "charge": 1, "stable_for_fermi_levels_eV": [0.0, 0.24], "net_spin_μB": 1, "structure": "One Ga lies on a 5-fold site of Zn, with 5 O at 1.87 to 2.15 Å. One Li lies on a 5-fold site of Zn, with 5 O at 1.92 to 2.44 Å. Those two atoms are 3.22 Å apart. Its largest moments, in μB, are 0.84 on O.", "energy_eV": {"HSE06": 2647.528}, "of_which_Kumagai_Oba_correction_eV": 0.08, "nearest_atoms": ["Ga 0.78 0.51 -1.31", "Li -0.78 -0.51 1.31", "O 0.83 2.36 -1.12", "O 2.41 -0.38 -1.13", "O -0.89 -0.39 -1.12", "O -0.83 -0.42 3.23", "O -0.92 -2.37 0.80", "O 0.73 0.47 -3.26", "O -2.56 0.42 1.12", "O 0.88 0.56 0.84"], "next_state_found": {"method": "HSE06", "higher_by_eV": {"HSE06": 0.28}, "net_spin_μB": 1, "structure": "One Ga lies on a 5-fold site of Zn, with 5 O at 1.87 to 2.14 Å. One Li lies on a 5-fold site of Zn, with 5 O at 1.93 to 2.47 Å. Those two atoms are 3.23 Å apart. Its largest moments, in μB, are 0.72 on O."}}, {"method": "HSE06", "charge": 0, "stable_for_fermi_levels_eV": [0.24, 2.98], "net_spin_μB": 0, "structure": "One Ga lies on a 5-fold site of Zn, with 5 O at 1.87 to 2.14 Å. One Li lies on a 5-fold site of Zn, with 5 O at 1.94 to 2.47 Å. Those two atoms are 3.24 Å apart.", "energy_eV": {"HSE06": 2647.764}, "of_which_Kumagai_Oba_correction_eV": 0, "nearest_atoms": ["Ga 0.84 0.48 -1.30", "Li -0.84 -0.48 1.30", "O 2.47 -0.41 -1.12", "O 0.88 2.35 -1.11", "O -0.79 -0.46 -1.17", "O -0.77 -0.44 3.24", "O 0.81 0.47 -3.25", "O -0.88 -2.39 0.80", "O -2.51 0.43 0.80", "O 0.94 0.54 0.84"], "next_state_found": {"method": "HSE06", "higher_by_eV": {"HSE06": 0.07}, "net_spin_μB": 0, "structure": "One Ga lies on a 5-fold site of Zn, with 5 O at 1.85 to 2.27 Å. One Li lies on a 5-fold site of Zn, with 5 O at 1.95 to 2.44 Å. Those two atoms are 3.29 Å apart."}}], "search": {"charges_tried": [-2, -1, 0, 1, 2], "r2SCAN_relaxations_in_the_small_cell": 184, "r2SCAN_relaxations_in_the_main_cell": 11, "HSE06_relaxations": 10}, "host_crystal": {"lattice": "relaxed in r²SCAN", "primitive_cell_Å": ["6.6339 0.0247 0.0277", "-1.6478 2.8541 0.0000", "1.6985 0.9806 8.6079"], "atoms_Å": ["Ga 1.6543 2.8578 0.0470", "In 1.6927 2.8800 5.5759", "Ga 0.0327 1.9216 2.4968", "O 1.6350 2.8467 2.2002", "O 0.0520 1.9327 0.3436", "O 6.6606 1.9428 4.4664", "O 5.0066 0.9878 6.7130", "Zn 1.6929 0.9774 8.5639", "In 5.0097 2.8923 5.5897", "Zn 3.3403 1.9285 2.5878", "O 5.0529 2.9173 2.3209", "O 3.2680 1.8868 0.2505", "O 3.3670 1.9440 4.5695", "O 1.6662 0.9620 6.5822"], "static_permittivity_in_r2SCAN_xx_yy_zz": [9.2, 9.1, 17.2], "supercells": {"small": {"atoms": 84, "nearest_image_Å": 9.9}, "main": {"atoms": 168, "nearest_image_Å": 13.2, "matrix": [[-2, -3, 1], [0, 3, -1], [-1, -3, -1]], "k_point": [0.147, 0.187, -0.292]}, "large": {"atoms": 336, "nearest_image_Å": 17.3}}}, "run_times": ["search of many r²SCAN relaxations, four at a time, in the small cell, 8 runs (84 atoms): 394 to 1,065 s each on 16 vCPUs (AMD EPYC, Intel Xeon).", "r²SCAN relaxation, in the main cell, 14 runs: 81 to 348 s each on 8 vCPUs (AMD EPYC).", "HSE06 band edges, in the primitive cell (14 atoms): 20 s on 32 vCPUs (AMD EPYC).", "r²SCAN band edges, in the primitive cell, 2 runs (14 atoms): 8 to 75 s each on 32 vCPUs (AMD EPYC).", "HSE06 relaxation, in the main cell, 11 runs: 7 to 29 s each on one H100.", "r²SCAN relaxation, in the large cell: 64 s on 32 vCPUs (AMD EPYC).", "r²SCAN relaxation, in the large cell: 7 s on one H100.", "PBE0 relaxation, in the main cell, 3 runs: 7 to 12 s each on one H100.", "PBE0 band edges, in the primitive cell (14 atoms): 19 s on 32 vCPUs (AMD EPYC)."]}